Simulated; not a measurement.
{"series": "Guests put into the same voids of amorphous TiSi, in which only the guest changes", "guest": "Si", "host": "amorphous TiSi", "what": "One extra Si atom, put in turn into each cell's roomiest void and the roomiest that lies 4.5 Å or more from that, and the lowest way that was found out of the place in which it comes to rest. That can be the site of a host atom, which it has pushed away. These are single hops, often uphill or with neighbours moving too, and not a path across the film.", "method": "Plane-wave PAW DFT in our DFT code, in neutral cells at the host's own lattice, with a Gaussian smearing of 0.1 eV and no vibrational terms. r²SCAN relaxed the atoms to about 0.025 eV/Å, and ran climbing-image elastic bands to 0.06, at the one k-point (¼, ¼, ¼) and without the program's default test that a top has only one unstable direction. Its energies are single points with a search for lower electronic states, on a shifted 2×2×2 mesh, with a smooth cutoff centred on 510 eV, and are extrapolated to no smearing. PBEsol and RPBE have the same structures, scaled to the host's volume in that functional, with no relaxation or search of their own, so a very low barrier can come out negative. They start from r²SCAN's state, or for a foreign guest from V to Ni afresh, with a moment on it.", "search": "The learned potential PET-MAD-S 1.6 let the guest fall, up to six times, to any lower state that it found within 2 Å or behind a barrier under 0.3 eV. It then pulled it in up to 16 directions until it rested in a well 2 Å or more away, and relaxed up to six of those paths. r²SCAN ran up to four of the lowest. From r²SCAN's start, another learned potential then made bands to up to 32 points around the guest, and r²SCAN ran up to three of the lowest. Where r²SCAN met a lower start, both searches proposed again from there, for up to six rounds in all. r²SCAN's lowest band from the last start that moves the guest 1.8 Å or more is given, with any that ends in a well preferred.", "definitions": "The solution energy is the cell's with the guest, less the host's and that of an atom of the guest's element. Where the host relaxed to a lower state once the guest was taken out, that state is the reference (host_settled_by_eV). The barrier is the path's top over its start, and the top over the element is the sum of those two. Any settling of the glass along the path counts in its top and end. An element's reference is its crystal, relaxed in each functional: diamond-type Si. A rate is (kT/h) exp(−barrier/kT), with that prefactor assumed, for a guest that is already at the start. It ignores the hop back, and so is no rate of diffusion. Neighbours lie within 0.45 Å of the sum of the two covalent radii. Charges and volumes are Bader's, and are null where the program warned of unstable basins at or beside the guest, and for Be, whose charges proved erratic. Moments are Hirshfeld's, and in a host that is otherwise no magnet a small one on the cell alone may be an artefact. atoms_near lists those within 3.6 Å of the guest, by their x, y and z from it in Å. band is at the one k-point, and gives each image's distance of the guest from its start in Å, and its energy in eV. Of the other bands, an unfinished one was usually stopped as too high, so its top is no saddle, and one to no well ends under 0.05 eV below its top. band's_warnings are the program's own codes. estimated_change_at_a_relaxed_volume_eV comes from the pressures and the bulk modulus, and isn't included in any value.", "lab_check": "This missed its check. It rests on three loose measurements of Cu's activation energy, with a mark of 25% on average. The last probably includes the energy of solution, and our mean top over the element is 58% under it. We found no value that we could use for amorphous Ta–N, Ta–Si–N, Ti–Si–N, W–N or a carbide. In 32 scored cases in metallic glasses the same barrier was on average 53% off, and too low in all. So these single hops' barriers and rates shouldn't be taken for those of long-range diffusion. No solution energy was checked.", "known_errors": "Sites differ, so in nitrides and carbides a case's mean solution energy has a standard error of about 0.24 eV (34% of its typical size), and its mean barrier one of 0.23 eV (18%). In other hosts those are 0.16 eV (26%) and 0.18 eV (16%). A missed path leaves a barrier too high, and a missed site leaves a solution energy too high and usually its barrier too low. A settling of the glass that no run exposed counts as binding, and leaves a solution energy too low. The later rounds of the search lowered the first round's top by over 0.1 eV in 161 of 791 voids. In 5% of hops the motion across the top is chiefly the host's, so the barrier of the guest's own step may differ. In 15 cases, a search twice as hard from another seed moved 90 solution energies by a mean of 0.24 eV (31% of their mean size): 22 down and 14 up by over 0.1 eV, and at worst by 2.0. It moved 88 barriers by a mean of 0.29 eV (22% of their mean size): 22 down and 24 up by over 0.1 eV, and at worst by 2.5. It moved those 15 cases' mean barriers by a mean of 0.16 eV (12% of their mean size). Going from the one k-point to the mesh moved 1309 barriers of voids and vacancies by a mean of 0.05 eV (5% of their mean size), and a 3×3×3 mesh then moved 16 voids' barriers by a mean of 0.02 eV (1% of their mean size). VASP's r²SCAN, on the same structures, differed from 23 barriers by a mean of 0.005 eV (0.5% of their mean size). The test of a top's order left 13 voids' barriers unchanged, 12 of them in metallic glasses. Three more, in trial cells of nitrides, gave no comparison, as the repeat found a lower start. No larger cell was tried.", "the_host": {"cells": "3 periodic cells with no surface, chosen from four or five for a low energy and no strong Bragg peak, though so small a cell can be partly ordered or demixed. Learned potentials quenched them from the melt (NEP89, under 1 GPa, at about 2, 10 and 30 K/ps). The learned PET-MAD-S 1.6 annealed each briefly and kept whichever of 450 or more local disturbances, swaps of unlike atoms among them, lowered it, and r²SCAN relaxed it to about zero stress. Such a glass can still settle further, and a deposited film can be more porous, less pure or crystalline.", "atoms_in_a_cell": {"Si": 54, "Ti": 54}, "in_r²SCAN_without_spin": {"density_g_cm3": 4.21, "one_cell's_rough_bulk_modulus_GPa": 140, "states_at_the_Fermi_level_per_eV_and_atom": 0.58, "mean_Bader_charges_e": {"Si": -1.16, "Ti": 1.16}}}, "over_the_voids": {"solution_energy_eV": {"count": 6, "mean": {"r²SCAN": 0.38, "PBEsol": 0.19, "RPBE": 0.33}, "r²SCAN's_range": [-0.08, 0.76], "r²SCAN's_standard_error": 0.13, "methods'_agreement_beyond_0.05_eV": {"on_each_member's_sign": {"agree": 6, "disagree": 0}, "on_each_pair's_order": {"agree": 12, "disagree": 0, "too_close_to_tell": 3}}}, "barrier_eV": {"count": 6, "mean": {"r²SCAN": 0.97, "PBEsol": 0.94}, "r²SCAN's_range": [0.44, 1.93], "r²SCAN's_standard_error": 0.21, "methods'_agreement_beyond_0.05_eV": {"on_each_member's_sign": {"agree": 6, "disagree": 0}, "on_each_pair's_order": {"agree": 12, "disagree": 2, "too_close_to_tell": 1}}}, "top_over_the_element_eV": {"count": 6, "mean": {"r²SCAN": 1.36, "PBEsol": 1.13, "RPBE": 1.21}, "r²SCAN's_range": [1.05, 2.11], "r²SCAN's_standard_error": 0.16, "methods'_agreement_beyond_0.05_eV": {"on_each_member's_sign": {"agree": 6, "disagree": 0}, "on_each_pair's_order": {"agree": 12, "disagree": 0, "too_close_to_tell": 3}}}}, "voids": [{"cell": 1, "solution_energy_eV": {"r²SCAN": 0.76, "PBEsol": 0.57, "RPBE": 0.63}, "barrier_eV": {"r²SCAN": 0.44, "PBEsol": 0.5, "RPBE": 0.46}, "top_over_the_element_eV": {"r²SCAN": 1.2, "PBEsol": 1.07, "RPBE": 1.08}, "end_over_start_eV": {"r²SCAN": -0.6, "PBEsol": -0.49, "RPBE": -0.5}, "log10_of_the_hop's_rate_per_s": {"100 °C": {"r²SCAN": 6.9, "PBEsol": 6.1, "RPBE": 6.7, "spread": 0.8}, "400 °C": {"r²SCAN": 9.8, "PBEsol": 9.4, "RPBE": 9.7, "spread": 0.4}}, "in_r²SCAN": {"start's_distance_from_the_void_Å": 0.5, "at_the_start": {"neighbours": {"Si": {"count": 5, "shortest_Å": 2.27, "mean_Å": 2.47}, "Ti": {"count": 4, "shortest_Å": 2.54, "mean_Å": 2.66}}, "charge_e": -0.63, "volume_Å³": 16.0, "moment_μB": 0.0, "atoms_near": "Si -1.97 0.05 1.13; Si 1.36 0.33 -2.05; Si 1.85 -1.66 -0.07; Si -0.03 2.22 -1.13; Ti 1.36 -0.39 2.10; Ti -0.87 -0.86 -2.22; Si 1.89 1.76 0.47; Ti -0.68 2.18 1.51; Ti -0.76 -2.55 1.00; Si -3.16 -0.50 -1.02; Ti -2.39 1.88 -1.85"}, "host_atoms_displaced_over_1_Å_at_the_start": {"Si": 1}, "rise_in_the_cell's_pressure_on_insertion_GPa": 1.48, "estimated_change_at_a_relaxed_volume_eV": {"solution_energy": -0.08, "barrier": -0.01}, "at_the_top": {"neighbours": {"Si": {"count": 4, "shortest_Å": 2.3, "mean_Å": 2.35}, "Ti": {"count": 3, "shortest_Å": 2.4, "mean_Å": 2.54}}, "charge_e": -0.71, "volume_Å³": 16.1, "moment_μB": 0.0, "atoms_near": "Si -0.46 1.77 -1.40; Si -2.18 -0.60 0.56; Si 1.06 -0.10 -2.12; Ti 0.48 -1.12 2.06; Si 1.32 -1.98 -0.37; Ti -1.25 1.74 1.28; Ti -1.05 -1.79 -1.77; Si 2.32 1.88 0.12; Ti 1.10 1.49 2.73"}, "moving_most_across_the_top": "the guest", "at_the_end": {"neighbours": {"Si": {"count": 3, "shortest_Å": 2.31, "mean_Å": 2.37}, "Ti": {"count": 5, "shortest_Å": 2.49, "mean_Å": 2.7}}, "charge_e": -0.59, "volume_Å³": 15.9, "moment_μB": 0.0}, "jump_Å": 1.98, "neighbours_left_behind": 4, "other_atoms_that_moved_over_1_Å": ["Si 1.6", "Ti 1.0", "Si 1.0"], "band": [[0.0, 0.0], [0.1, 0.07], [0.2, 0.22], [0.3, 0.3], [0.3, 0.35], [0.4, 0.32], [0.6, 0.36], [0.8, 0.42], [1.4, 0.05], [1.8, -0.48], [2.0, -0.61]], "other_bands'_tops_eV": ["0.47", "0.66", "0.66 (unfinished)", "0.66 (unfinished)", "1.09 (unfinished)"], "moved_with_spin": false, "rise_in_the_cell's_pressure_from_start_to_top_GPa": 0.08}}, {"cell": 1, "solution_energy_eV": {"r²SCAN": 0.43, "PBEsol": 0.2, "RPBE": 0.34}, "barrier_eV": {"r²SCAN": 0.76, "PBEsol": 0.68, "RPBE": 0.69}, "top_over_the_element_eV": {"r²SCAN": 1.19, "RPBE": 1.03}, "end_over_start_eV": {"r²SCAN": 0.55, "PBEsol": 0.49, "RPBE": 0.55}, "log10_of_the_hop's_rate_per_s": {"100 °C": {"r²SCAN": 2.7, "PBEsol": 3.7, "RPBE": 3.6, "spread": 1.0}, "400 °C": {"r²SCAN": 7.5, "PBEsol": 8.1, "RPBE": 8.0, "spread": 0.6}}, "in_r²SCAN": {"start's_distance_from_the_void_Å": 1.4, "at_the_start": {"neighbours": {"Si": {"count": 3, "shortest_Å": 2.28, "mean_Å": 2.44}, "Ti": {"count": 6, "shortest_Å": 2.45, "mean_Å": 2.69}}, "charge_e": -0.8, "volume_Å³": 17.6, "moment_μB": 0.0, "atoms_near": "Si 2.11 -0.03 0.88; Ti -0.82 -0.97 -2.10; Si -1.84 0.50 1.57; Si -1.52 1.87 -0.90; Ti 0.33 -0.41 2.56; Ti -1.22 -2.12 0.92; Ti 2.25 0.36 -1.58; Ti 1.21 2.27 1.16; Ti 1.63 -2.39 -0.11; Ti -3.24 -0.15 -0.42; Si 0.44 1.34 -3.05"}, "host_atoms_displaced_over_1_Å_at_the_start": {"Si": 3, "Ti": 1}, "rise_in_the_cell's_pressure_on_insertion_GPa": 1.31, "estimated_change_at_a_relaxed_volume_eV": {"solution_energy": -0.06, "barrier": 0.01}, "at_the_top": {"neighbours": {"Si": {"count": 4, "shortest_Å": 2.25, "mean_Å": 2.43}, "Ti": {"count": 5, "shortest_Å": 2.52, "mean_Å": 2.74}}, "charge_e": null, "moment_μB": 0.0, "atoms_near": "Si -1.39 -1.14 1.36; Si 1.97 -1.41 0.15; Si -1.23 1.20 -1.78; Ti 2.14 1.14 0.71; Si 0.01 2.57 -0.12; Ti 0.08 -1.77 -1.93; Ti -0.51 1.29 2.29; Ti -2.49 -1.07 -0.92; Ti 1.01 -1.24 2.54; Ti -0.31 -3.24 0.58; Ti -2.58 2.12 0.27; Si 2.37 1.96 -1.74"}, "moving_most_across_the_top": "Si, 2.4 Å from the guest", "at_the_end": {"neighbours": {"Si": {"count": 3, "shortest_Å": 2.3, "mean_Å": 2.34}, "Ti": {"count": 5, "shortest_Å": 2.5, "mean_Å": 2.62}}, "charge_e": -0.89, "volume_Å³": 17.1, "moment_μB": 0.0}, "jump_Å": 1.9, "neighbours_left_behind": 5, "other_atoms_that_moved_over_1_Å": ["Si 1.6", "Si 1.4", "Si 1.4", "Si 1.1", "Ti 1.1", "Ti 1.0"], "band": [[0.0, 0.0], [0.1, 0.16], [0.1, 0.28], [0.3, 0.41], [0.7, 0.64], [1.1, 0.82], [1.3], [1.6, 0.83], [1.8, 0.73], [1.9, 0.68], [1.9, 0.51]], "other_bands'_tops_eV": ["1.20", "1.22 (unfinished)", "1.25 (unfinished)", "1.28 (unfinished)", "1.35 (unfinished)"], "moved_with_spin": false, "rise_in_the_cell's_pressure_from_start_to_top_GPa": -0.16}}, {"cell": 2, "solution_energy_eV": {"r²SCAN": 0.3, "PBEsol": 0.11, "RPBE": 0.28}, "barrier_eV": {"r²SCAN": 0.83, "PBEsol": 0.62, "RPBE": 0.71}, "top_over_the_element_eV": {"r²SCAN": 1.13, "PBEsol": 0.73, "RPBE": 0.99}, "end_over_start_eV": {"r²SCAN": 0.62, "PBEsol": 0.49, "RPBE": 0.57}, "log10_of_the_hop's_rate_per_s": {"100 °C": {"r²SCAN": 1.7, "PBEsol": 4.5, "RPBE": 3.3, "spread": 2.8}, "400 °C": {"r²SCAN": 6.9, "PBEsol": 8.5, "RPBE": 7.8, "spread": 1.6}}, "in_r²SCAN": {"start's_distance_from_the_void_Å": 0.6, "at_the_start": {"neighbours": {"Si": {"count": 4, "shortest_Å": 2.26, "mean_Å": 2.38}, "Ti": {"count": 4, "shortest_Å": 2.52, "mean_Å": 2.66}}, "charge_e": null, "moment_μB": 0.0, "atoms_near": "Si -1.61 -1.52 0.43; Si 1.94 -0.56 1.12; Si -1.20 1.92 -0.80; Ti -1.49 -0.58 -1.94; Ti 0.52 1.97 1.50; Si 1.10 -0.70 -2.17; Ti -2.32 0.72 1.29; Ti -0.04 -1.44 2.45; Ti 0.42 -3.00 -0.97; Ti 0.91 1.89 -2.58; Si 2.26 2.43 -0.57; Si 2.86 -1.73 -0.70"}, "host_atoms_displaced_over_1_Å_at_the_start": {}, "rise_in_the_cell's_pressure_on_insertion_GPa": 1.03, "estimated_change_at_a_relaxed_volume_eV": {"solution_energy": -0.04, "barrier": 0.01}, "at_the_top": {"neighbours": {"Si": {"count": 4, "shortest_Å": 2.36, "mean_Å": 2.4}, "Ti": {"count": 4, "shortest_Å": 2.44, "mean_Å": 2.66}}, "charge_e": -0.63, "volume_Å³": 15.4, "moment_μB": 0.0, "atoms_near": "Si -2.20 0.85 -0.15; Si 0.76 -1.56 1.63; Si 0.08 -1.77 -1.64; Ti -0.04 0.96 -2.24; Si 1.63 1.78 -0.47; Ti -0.55 0.92 2.21; Ti 2.43 -0.51 -1.07; Si 2.14 0.45 1.69; Ti -0.63 2.97 -0.26; Ti -2.46 -1.54 -1.41; Si 1.84 -2.75 -0.14; Si -2.20 -2.35 0.89"}, "moving_most_across_the_top": "Si, 2.5 Å from the guest", "at_the_end": {"neighbours": {"Si": {"count": 4, "shortest_Å": 2.37, "mean_Å": 2.47}, "Ti": {"count": 5, "shortest_Å": 2.38, "mean_Å": 2.6}}, "charge_e": -0.85, "volume_Å³": 16.0, "moment_μB": 0.0}, "jump_Å": 2.24, "neighbours_left_behind": 5, "other_atoms_that_moved_over_1_Å": ["Si 1.4"], "band": [[0.0, 0.0], [0.3, 0.2], [0.8, 0.57], [1.3, 0.84], [1.5, 0.9], [1.9, 0.77], [2.2, 0.65]], "other_bands'_tops_eV": ["1.41", "1.58 (unfinished)", "1.59 (unfinished)"], "moved_with_spin": false, "rise_in_the_cell's_pressure_from_start_to_top_GPa": -0.2}}, {"cell": 2, "took_the_site_of_a_host_atom": "Si", "solution_energy_eV": {"r²SCAN": 0.18, "PBEsol": 0.16, "RPBE": 0.25}, "barrier_eV": {"r²SCAN": 1.93, "PBEsol": 1.9, "RPBE": 1.74}, "top_over_the_element_eV": {"r²SCAN": 2.11, "PBEsol": 2.06, "RPBE": 1.98}, "end_over_start_eV": {"r²SCAN": 1.36, "PBEsol": 1.38, "RPBE": 1.26}, "log10_of_the_hop's_rate_per_s": {"100 °C": {"r²SCAN": -13.1, "PBEsol": -12.8, "RPBE": -10.5, "spread": 2.6}, "400 °C": {"r²SCAN": -1.3, "PBEsol": -1.1, "RPBE": 0.2, "spread": 1.5}}, "in_r²SCAN": {"start's_distance_from_the_void_Å": 2.0, "at_the_start": {"neighbours": {"Si": {"count": 3, "shortest_Å": 2.39, "mean_Å": 2.46}, "Ti": {"count": 5, "shortest_Å": 2.54, "mean_Å": 2.68}}, "volume_Å³": 18.3, "moment_μB": 0.0, "atoms_near": "Si -1.92 1.41 0.22; Si -0.48 -2.25 0.89; Si 0.33 2.48 0.18; Ti 2.37 0.93 -0.02; Ti 0.46 -1.65 -1.95; Ti 1.54 -0.73 2.06; Ti -1.50 -0.17 2.30; Ti -1.28 0.49 -2.46; Ti -3.04 -1.03 0.01; Si 2.83 -1.55 -0.08; Ti 1.53 0.99 -2.77; Si -2.08 -1.94 -2.07"}, "host_atoms_displaced_over_1_Å_at_the_start": {"Si": 2}, "rise_in_the_cell's_pressure_on_insertion_GPa": 1.43, "estimated_change_at_a_relaxed_volume_eV": {"solution_energy": -0.07, "barrier": -0.07}, "at_the_top": {"neighbours": {"Si": {"count": 2, "shortest_Å": 2.28, "mean_Å": 2.33}, "Ti": {"count": 4, "shortest_Å": 2.5, "mean_Å": 2.65}}, "charge_e": -0.98, "volume_Å³": 20.1, "moment_μB": 0.0, "atoms_near": "Si 1.70 -0.28 1.49; Si -1.23 -0.69 -1.91; Ti -2.48 0.10 0.23; Ti 1.52 -0.35 -2.02; Ti -0.49 1.12 2.36; Si -1.09 2.50 0.28; Ti -0.39 1.73 -2.26; Ti -1.21 -1.61 2.48; Ti 2.25 -2.45 0.12; Ti -0.63 -3.30 -0.60"}, "moving_most_across_the_top": "the guest", "at_the_end": {"neighbours": {"Si": {"count": 3, "shortest_Å": 2.27, "mean_Å": 2.49}, "Ti": {"count": 6, "shortest_Å": 2.56, "mean_Å": 2.72}}, "charge_e": -0.78, "volume_Å³": 18.3, "moment_μB": 0.0}, "jump_Å": 2.61, "neighbours_left_behind": 5, "other_atoms_that_moved_over_1_Å": ["Si 1.7", "Ti 1.2"], "band": [[0.0, 0.0], [0.1, 0.31], [0.4, 1.39], [0.5, 1.66], [1.1, 1.85], [1.5, 1.87], [2.2, 1.64], [2.6, 1.41]], "other_bands'_tops_eV": ["1.88", "2.02 (unfinished)", "2.04 (unfinished)", "2.27 (unfinished)", "2.04 (unfinished)"], "moved_with_spin": false, "rise_in_the_cell's_pressure_from_start_to_top_GPa": 0.54}}, {"cell": 3, "solution_energy_eV": {"r²SCAN": -0.08, "PBEsol": -0.27, "RPBE": -0.07}, "barrier_eV": {"r²SCAN": 1.13, "PBEsol": 1.04, "RPBE": 0.97}, "top_over_the_element_eV": {"r²SCAN": 1.05, "PBEsol": 0.77, "RPBE": 0.89}, "end_over_start_eV": {"r²SCAN": 1.07, "PBEsol": 0.99, "RPBE": 0.9}, "log10_of_the_hop's_rate_per_s": {"100 °C": {"r²SCAN": -2.4, "PBEsol": -1.2, "RPBE": -0.2, "spread": 2.2}, "400 °C": {"r²SCAN": 4.7, "PBEsol": 5.4, "RPBE": 5.9, "spread": 1.2}}, "in_r²SCAN": {"start's_distance_from_the_void_Å": 0.3, "at_the_start": {"neighbours": {"Si": {"count": 4, "shortest_Å": 2.33, "mean_Å": 2.4}, "Ti": {"count": 5, "shortest_Å": 2.47, "mean_Å": 2.55}}, "charge_e": -1.15, "volume_Å³": 16.4, "moment_μB": 0.0, "atoms_near": "Si -1.98 1.21 -0.22; Si 0.55 -1.49 -1.74; Si 0.57 1.65 -1.71; Si 1.67 0.33 1.78; Ti -0.98 0.12 2.26; Ti 1.03 -2.09 0.91; Ti 2.43 0.09 -0.71; Ti -2.16 -1.43 -0.42; Ti 0.60 2.42 0.83; Ti -1.56 0.30 -2.75; Si -0.51 -3.45 -0.69"}, "host_atoms_displaced_over_1_Å_at_the_start": {}, "rise_in_the_cell's_pressure_on_insertion_GPa": 1.04, "estimated_change_at_a_relaxed_volume_eV": {"solution_energy": -0.04, "barrier": -0.05}, "at_the_top": {"neighbours": {"Si": {"count": 4, "shortest_Å": 2.34, "mean_Å": 2.52}, "Ti": {"count": 5, "shortest_Å": 2.46, "mean_Å": 2.72}}, "charge_e": -0.81, "volume_Å³": 17.0, "moment_μB": 0.0, "cell's_moment_μB": 0.6, "atoms_near": "Si 0.60 -0.47 -2.21; Si 1.58 1.22 1.34; Ti -1.06 1.20 1.87; Ti 1.93 -1.58 0.22; Ti -2.29 -0.52 -1.02; Si -1.65 1.95 -0.74; Si -0.47 -2.45 -0.95; Ti 2.58 0.94 -1.09; Si -2.51 -0.95 1.44; Ti -0.29 -2.28 2.15; Si 0.68 2.34 -2.23; Ti 0.70 3.33 0.23"}, "moving_most_across_the_top": "the guest", "at_the_end": {"neighbours": {"Si": {"count": 4, "shortest_Å": 2.43, "mean_Å": 2.47}, "Ti": {"count": 4, "shortest_Å": 2.42, "mean_Å": 2.52}}, "charge_e": -0.76, "volume_Å³": 16.1, "moment_μB": 0.0, "cell's_moment_μB": 0.3}, "jump_Å": 1.83, "neighbours_left_behind": 4, "other_atoms_that_moved_over_1_Å": ["Si 1.7"], "band": [[0.0, 0.0], [0.1, 0.08], [0.1, 0.09], [0.1, 0.06], [0.1, 0.08], [0.2, 0.25], [0.6, 0.91], [1.2, 1.18], [1.4, 1.16], [1.8, 1.1]], "other_bands'_tops_eV": ["1.18", "1.19", "1.47", "1.47 (unfinished)"], "moved_with_spin": false, "rise_in_the_cell's_pressure_from_start_to_top_GPa": 0.56}}, {"cell": 3, "solution_energy_eV": {"r²SCAN": 0.72, "PBEsol": 0.37, "RPBE": 0.58}, "barrier_eV": {"r²SCAN": 0.74, "RPBE": 0.72}, "top_over_the_element_eV": {"r²SCAN": 1.46, "PBEsol": 1.25, "RPBE": 1.31}, "end_over_start_eV": {"r²SCAN": -0.53, "PBEsol": -0.27, "RPBE": -0.38}, "log10_of_the_hop's_rate_per_s": {"100 °C": {"r²SCAN": 2.9, "PBEsol": 1.0, "RPBE": 3.2, "spread": 2.2}, "400 °C": {"r²SCAN": 7.6, "PBEsol": 6.6, "RPBE": 7.8, "spread": 1.2}}, "in_r²SCAN": {"start's_distance_from_the_void_Å": 0.7, "at_the_start": {"neighbours": {"Si": {"count": 2, "shortest_Å": 2.27, "mean_Å": 2.41}, "Ti": {"count": 6, "shortest_Å": 2.37, "mean_Å": 2.58}}, "charge_e": -0.98, "volume_Å³": 17.7, "moment_μB": 0.0, "atoms_near": "Si 1.70 -1.40 -0.56; Ti 0.22 2.35 -0.17; Ti -0.46 -0.05 2.47; Ti -0.95 -2.34 0.05; Si -0.65 -0.86 -2.30; Ti -2.51 0.15 -0.85; Ti 1.52 0.67 -2.11; Ti 2.62 0.47 0.74; Si 1.15 1.87 2.24; Si -1.04 1.72 -2.53; Si -2.82 -0.98 1.46; Ti 1.37 -2.43 1.92; Si -2.29 2.60 0.47"}, "host_atoms_displaced_over_1_Å_at_the_start": {}, "rise_in_the_cell's_pressure_on_insertion_GPa": 1.22, "estimated_change_at_a_relaxed_volume_eV": {"solution_energy": -0.05, "barrier": -0.04}, "at_the_top": {"neighbours": {"Si": {"count": 3, "shortest_Å": 2.32, "mean_Å": 2.33}, "Ti": {"count": 3, "shortest_Å": 2.34, "mean_Å": 2.43}}, "charge_e": -0.68, "volume_Å³": 16.8, "moment_μB": 0.0, "atoms_near": "Si -0.69 2.12 -0.62; Si -1.22 -1.93 0.42; Ti 1.34 -0.93 1.68; Si -0.80 0.46 2.18; Ti -1.21 -0.63 -1.98; Ti 1.88 1.34 -1.05; Si 1.02 -1.39 -2.79; Ti 0.65 -3.14 -0.81; Si 2.84 1.08 1.38; Si 2.75 -1.75 -1.00; Ti -3.25 0.29 1.19; Ti 1.08 3.22 0.99"}, "moving_most_across_the_top": "the guest", "at_the_end": {"neighbours": {"Si": {"count": 3, "shortest_Å": 2.24, "mean_Å": 2.3}, "Ti": {"count": 5, "shortest_Å": 2.42, "mean_Å": 2.54}}, "charge_e": null, "moment_μB": 0.0}, "jump_Å": 2.97, "neighbours_left_behind": 6, "other_atoms_that_moved_over_1_Å": [], "band": [[0.0, 0.0], [0.4, 0.22], [1.0, 0.37], [1.5, 0.53], [2.0, 0.67], [2.6, 0.54], [2.8, 0.0], [3.0, -0.48], [3.0, -0.52]], "other_bands'_tops_eV": ["0.67", "0.70", "1.15 (unfinished)", "1.26 (unfinished)"], "moved_with_spin": false, "rise_in_the_cell's_pressure_from_start_to_top_GPa": 0.39}}], "run_times": ["a search for paths on the learned potential PET-MAD-S 1.6 (109 atoms): 4,250 s on 16 vCPUs (AMD EPYC).", "r²SCAN relaxations and elastic bands in our DFT code, for a guest in a void, 12 runs (109 atoms): 20 to 83 s each on one H100.", "searches for saddles and their ends with a learned potential, and not DFT, 6 runs (109 atoms): 55 to 235 s each on one shared H100.", "searches for lower electronic states, and single points in r²SCAN, PBEsol and RPBE, in our DFT code, 7 runs (108 to 109 atoms): 35 to 115 s each on one H100.", "r²SCAN relaxation of an element's crystal in our DFT code (2 atoms): 6 s on 8 vCPUs (AMD EPYC).", "PBEsol relaxation of an element's crystal in our DFT code (2 atoms): 5 s on 8 vCPUs (AMD EPYC).", "RPBE relaxation of an element's crystal in our DFT code (2 atoms): 6 s on 8 vCPUs (AMD EPYC).", "searches for lower electronic states, and single points in r²SCAN, PBEsol and RPBE, in our DFT code, 2 runs (108 atoms): 31 to 33 s each on one H200."]}